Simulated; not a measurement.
{"formula": "La2ScTaO7", "space_group": "Imma", "property": "vacancy", "of": {"defect": "La vacancy", "charge": 0}, "method": {"name": "r²SCAN supercell, relaxed in a fixed cell", "program": "dft", "known_error": "In 25 pure metals the vacancy's energy was 0.3 eV from the measured one on average and up to 1.1 eV off, and five vacancies other than O's in compounds with a gap were 0.2 to 1.1 eV too low; no alloy or metallic compound was checked, and of magnetic compounds only two oxides, whose O vacancies were 0.3 and 0.9 eV too high."}, "notes": ["Only the neutral defect was calculated, though in a crystal with a gap a charged one may cost less.", "An element's sites are numbered in the order in which the structure lists them.", "The values leave out spin–orbit coupling.", "The remaining notes are on the crystal's structure and ground state.", "In a wide-gap oxide of Ti, V, Nb, Ta, Mo or W, the gap in r²SCAN is typically 0 to 15% below the measured edge of absorption, by our tests."], "values": {"formation_energy_with_its_atom_put_in_its_element_eV": null, "element_as": null, "change_of_net_moment_muB": null}, "structure": {"cell": {"a": 7.511, "b": 7.59, "c": 10.667}, "sites": [["La", "4a", 0, 0, 0], ["La", "4c", 0.25, 0.25, 0.25], ["Sc", "4d", 0.25, 0.25, 0.75], ["Ta", "4b", 0, 0, 0.5], ["O", "4e", 0, 0.25, 0.1281], ["O", "4e", 0, 0.25, 0.4371], ["O", "4e", 0, 0.25, 0.8415], ["O", "16j", 0.1931, 0.0375, 0.624]], "relaxed_in": "r²SCAN", "starting_structure": "a guess, made by putting other elements into another crystal's structure, and relaxing or resizing it with learned potentials"}, "ground_state": {"method": "r²SCAN", "program": "dft", "energy_above_hull_meV_per_atom": 0, "magnetic_order": "none"}, "notes_on_the_results": {"notes": ["Its energy isn't settled. The electrons or holes that it frees crowd the bands of so small a supercell, which can make its energy far too high. In a supercell of 88 atoms that repeats every 10.7 Å, the calculation gave 11.97 eV for the vacancy on La2, against double hcp La (space group P6_3/mmc). That is after 1.33 eV was taken off, by an estimate, for electrons or holes that crowd the bands. A lone vacancy's energy in this crystal may be very different, so nothing here counts as a value. A learned potential (PET-OMat) gave DFT its first guess. 14 further starting structures for DFT had a new bond between two of the vacancy's anions, or one anion moved into the empty site. Those gave no clearly lower form."]}, "run_times": {"this_property": ["The learned potential PET-OMat, relaxations of a supercell with a vacancy (87 atoms, 2 defect positions): 63 s on 16 vCPUs (AMD EPYC).", "r²SCAN relaxation in a fixed cell, 37 runs (9 k-points): from 41 s (88 atoms, 6 steps) to 7.0 min (87 atoms, spin-polarised, 9 steps) on 16 vCPUs, summing to 1.7 h.", "r²SCAN single point, 40 runs (87 atoms): from 43 s to 3.3 min (both of those: 9 k-points, spin-polarised) on 16 vCPUs (Intel Xeon), summing to 65 min.", "r²SCAN single point, 2 runs (22 atoms): 12 s (36 k-points) and 30 s (4×4×4 k-mesh) on 4 vCPUs (Intel Xeon).", "Together these used 46 vCPU-hours.", "Its runs, timed or not, include those on the perfect crystal, but not any shared ones behind its element's energy."]}}